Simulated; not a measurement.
{"material": "amorphous In₃₉Ga₃₅Zn₂₆ oxide", "nominal_atomic_percent": {"Ga": 14.77, "In": 16.46, "O": 57.81, "Zn": 10.97}, "how_its_cells_were_made": "The learned potential PET-MAD-S 1.6 cooled 6 melts of about 100 atoms (starting temperature 3200 to 3500 K) at 71 to 77 K/ps, with its pressure corrected to DFT's, to 45% of their starting temperature, and then to 300 K in a few ps. VASP, in r²SCAN+rVV10 without spin, then relaxed each glass's atoms and volume at 0 K. Springs kept the hot anions from pairing. So fast a quench leaves more disorder than a real glass has, and the composition may really crystallise or unmix.", "cell": "Number 4 of 5. One cell's values scatter about the glass's.", "atoms_in_the_cell": {"Ga": 15, "In": 15, "O": 56, "Zn": 11}, "structure": {"method": "A learned potential's quench, last relaxed in r²SCAN+rVV10 by our DFT code.", "cubic_cell_side_angstrom": 10.701, "positions_angstrom": {"Ga": [[1.36, 2.61, 7.81], [7.23, 0.0, 9.1], [2.35, 2.74, 0.23], [6.0, 3.93, 3.45], [6.35, 6.86, 2.59], [7.1, 1.99, 6.71], [7.97, 2.78, 1.57], [4.53, 6.44, 4.94], [10.44, 4.55, 0.29], [9.83, 3.57, 5.88], [9.51, 10.54, 1.6], [6.13, 8.86, 6.42], [3.89, 8.22, 2.16], [8.92, 7.15, 0.95], [7.66, 6.04, 5.65]], "In": [[2.78, 5.01, 2.5], [5.0, 0.84, 1.05], [2.93, 8.38, 7.64], [6.68, 0.73, 4.14], [5.03, 5.71, 7.77], [9.0, 8.57, 4.2], [2.39, 6.33, 10.32], [1.91, 10.4, 1.59], [10.1, 5.41, 3.17], [10.5, 9.17, 9.63], [5.02, 8.81, 9.99], [1.52, 8.15, 4.74], [1.14, 2.36, 3.18], [3.82, 2.86, 5.48], [7.97, 4.45, 8.8]], "O": [[7.57, 7.91, 5.55], [9.17, 5.18, 5.11], [5.92, 4.61, 9.31], [6.75, 9.01, 8.21], [7.29, 2.64, 3.32], [3.91, 4.93, 6.23], [1.14, 2.38, 9.59], [2.84, 6.45, 4.27], [3.94, 1.82, 10.17], [5.07, 7.73, 3.56], [1.6, 6.97, 6.65], [6.3, 2.54, 0.82], [10.13, 2.49, 4.46], [3.14, 2.28, 7.37], [0.23, 0.36, 2.79], [9.72, 7.93, 8.15], [1.22, 4.45, 3.88], [5.85, 2.49, 5.47], [4.84, 7.48, 6.49], [6.21, 5.5, 4.62], [0.8, 5.29, 9.51], [2.62, 9.22, 3.2], [9.06, 0.09, 8.88], [3.74, 9.58, 0.84], [1.58, 8.09, 9.3], [10.38, 9.75, 5.41], [5.5, 10.25, 5.51], [9.21, 8.92, 0.63], [3.36, 4.41, 0.36], [4.08, 9.86, 8.46], [5.05, 0.34, 3.0], [9.32, 3.51, 9.91], [0.43, 10.65, 0.18], [8.09, 0.68, 5.85], [6.33, 10.32, 10.62], [7.23, 5.94, 7.45], [4.16, 3.8, 3.57], [8.15, 7.15, 2.67], [6.08, 5.14, 1.99], [6.33, 1.39, 8.26], [8.38, 3.29, 7.06], [5.57, 7.55, 0.94], [8.88, 1.36, 0.85], [10.5, 6.27, 1.15], [2.51, 1.43, 4.63], [8.36, 10.31, 3.19], [9.06, 4.25, 1.76], [1.05, 3.69, 1.35], [10.6, 7.35, 3.83], [2.6, 9.54, 5.9], [4.09, 6.97, 9.14], [2.63, 1.65, 1.74], [0.69, 4.04, 6.78], [0.34, 1.21, 7.15], [2.79, 6.86, 1.55], [7.95, 6.39, 10.21]], "Zn": [[1.47, 0.38, 5.91], [1.87, 5.25, 5.69], [4.26, 1.06, 8.39], [4.99, 3.44, 10.51], [9.68, 0.66, 4.41], [6.1, 5.84, 0.15], [3.81, 10.4, 4.42], [9.56, 10.61, 7.0], [7.94, 7.53, 8.55], [0.41, 6.59, 8.14], [10.06, 1.61, 9.97]]}}, "density": {"method": "The volume that VASP's r²SCAN+rVV10 gave after the learned potential's quench.", "known_error": "It was 4% from the measured density (root mean square) in 45 oxide glasses and dense films.", "g_per_cm3": 5.94}, "thermal_conductivity": {"method": "Calculated by the harmonic theory of Allen and Feldman, in r²SCAN+rVV10 without spin, by our plane-wave PAW DFT code. That relaxed the cell's atoms again at its volume, to 0.003 eV/Å, and found its force constants by perturbation theory, at 500 eV and Γ. They were interpolated to 4×4×4 wavevectors, with the long-ranged forces of the Born charges. A mode's diffusivity sums its couplings to the others by the heat flux, and we gave that sum's delta function a Gaussian's standard deviation of 1 meV, which is four spacings of the lower half of the modes. The modes have Bose–Einstein statistics, and the structure is frozen at every temperature. Anharmonicity, the long free paths of sound waves, any electrons' heat and a film's interfaces are left out.", "known_error": "It usually reads low, and it failed its check on films. For about 55 bulk oxide glasses at room temperature, it gave a median 0.8 of the measured value, and 0.65 to 1.1 for eight in ten. About a quarter of those were measured as diffusivities, which we multiplied by our own heat capacities. For 19 oxide and nitride films the median was 0.8 too, but that range was 0.5 to 1.6, and it predicted the changes between one laboratory's films no better than assuming none. In–Zn and In–Ga–Zn oxides read 0.45 to 0.75, and no oxide of Hf or Zr could be checked. Other temperatures are nearly unchecked, and the cold values can be much lower still, as Si₃N₄'s was at 100 K.", "at_300_k_w_per_m_k": 0.782, "along_x_y_and_z_at_300_k_w_per_m_k": [0.788, 0.749, 0.81], "by_temperature_w_per_m_k": {"100 K": 0.456, "150 K": 0.59, "200 K": 0.679, "250 K": 0.74, "300 K": 0.782, "400 K": 0.834, "500 K": 0.862, "600 K": 0.878}}, "dielectric_response": {"method": "Perturbation theory in r²SCAN+rVV10 by our DFT code, on a shifted 2×2×2 mesh, with the ions' part from the harmonic modes at Γ. One soft mode can dominate that part in a cell.", "known_error": "These weren't themselves checked against measurements. In 356 oxide cells both constants were a median 2% above those of a method in VASP, whose static constant erred by about 25% against measured oxides. That one was 1.6 to 1.8 times too high for five of nine films with much La or Zr, and only 0.4 to 0.6 of the four highest measured constants, those of Nb₂O₅, SrTa₂O₆, LaLuO₃ and a bismuth borate.", "electronic_dielectric_constant": 4.07, "static_dielectric_constant": 13.1, "mean_born_charges_e": {"Ga": 2.93, "In": 3.19, "O": -2.06, "Zn": 2.13}}, "notes_on_the_results": {"remarks": ["One melt gave no relaxation. The relaxation stalled."]}, "run_times": ["r²SCAN+rVV10 relaxation, perturbation theory with a field and Allen–Feldman sums in our DFT code (97 atoms): 508 s on 16 vCPUs (AMD EPYC)."]}